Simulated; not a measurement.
{"formula": "LaPt2Al5", "space_group": "Immm", "property": "optical response and colour of a metal", "method": {"name": "r²SCAN", "program": "dft", "known_error": "In our tests on 21 metals, its reflectance near 633 nm missed the measured one by 4 percentage points in the median, but by 19 to 28 in copper, TiN and AuAl₂, and in an earlier test by 38 in VN."}, "notes": ["The spectrum is that of independent particles, without local fields or spin–orbit coupling. The free electrons' damping isn't calculated, but taken as 0.1 eV. The transitions between bands are smeared by 0.1 eV, and their lifetimes, which would smooth peaks and dips, are left out.", "A reflectance is a flat surface's at normal incidence, and the colour is that of its mirror reflection in daylight. They and ε are means over polarisations. The film is free-standing and has that mean ε, and the sunlight is AM1.5G. The sphere is far smaller than the wavelength, and a value for a range is a mean over photon energy.", "r²SCAN misplaces the f levels of La, so the transitions from or to them are unreliable.", "The lowest plasmon is taken as the first energy at which ε₁ rises through zero with an ε₂ under 2, or under 5 if that zero is sharp. The strongest peak of energy loss can lie far higher. Over 8 eV ε₁ often grazes zero, so the plasmon can be many eV wide, and another zero could have counted. Its energy hasn't been tested against measurement."], "values": {"unscreened_plasma_energy_of_free_electrons_eV": 4.96, "least_unscreened_plasma_energy_over_polarisations_eV": 4.4, "polarisation_of_plasmon_and_onset": "along c", "lowest_plasmon_eV": 14.35, "interband_onset_eV": null, "reflectance_percent": {"450 nm": 56, "550 nm": 57, "633 nm": 54, "650 nm": 53}, "permittivity_at_633_nm": {"ε1": 2.5, "ε2": 23}, "interband_ε2": {"0.5 eV": 34, "0.75 eV": 29, "1 eV": 32, "1.25 eV": 23, "1.5 eV": 21, "2 eV": 23, "3 eV": 14, "5 eV": 8.0}, "colour_CIELAB": {"L*": 80, "a*": -1, "b*": 0, "C*": 1}, "sunlight_absorbed_by_an_opaque_piece_percent": 41, "daylight_through_a_10_nm_film_percent": 20, "width_of_hyperbolic_range_eV": 0.0, "absorption_of_a_small_sphere_in_water_um2_per_um3": {"400 to 700 nm": 14, "700 to 1350 nm": 5.7}, "mean_interband_ε2_from_800_to_2500_nm": 28}, "structure": {"cell": {"a": 4.136, "b": 7.255, "c": 9.962}, "sites": [["La", "2a", 0, 0, 0], ["Pt", "4j", 0.5, 0, 0.2608], ["Al", "2d", 0.5, 0, 0.5], ["Al", "8l", 0, 0.1887, 0.3459]], "relaxed_in": "r²SCAN", "starting_structure": "a calculated one, made by putting other elements into a structure from the Materials Project or the Crystallography Open Database and relaxing it with the learned potential PET-OMat"}, "ground_state": {"method": "r²SCAN", "program": "dft", "energy_above_hull_meV_per_atom": 12, "magnetic_order": "none"}, "notes_on_the_results": {"notes": ["The free electrons' plasma energy is 4.96 eV (5.2 along a, 4.4 along b and 5.2 along c). The plasmon is given for light polarised along c, where the crystal conducts best. That polarisation's ε₁ first rises through zero at 1.51 eV, but with an ε₂ of 19 that is too damped to count as a plasmon. The lowest zero that is sharp, or has little loss, is the plasmon at 14.35 eV.", "For light polarised along c, the ε₂ of the transitions between bands is already over 1 at 0.3 eV, the lowest energy that is looked at, so no onset is given. A clear window, in which it stays under 1 just above the plasmon, is looked for only where the plasmon lies under 5 eV.", "At 633 nm, depending on the polarisation, it reflects 51% along a, 57% along b and 53% along c, a contrast of 7 points by the unrounded values.", "The absorption of a small sphere of it in water has no strong, clear peak between 0.5 and 5 eV, but rises to 63 μm² per μm³ by 5 eV. The sphere's plasmon needs ε₁ near −3.5 and a small ε₂.", "From 0.95 eV to 1.90 eV, ε₁ is negative for one polarisation and positive for another, and that is the widest of several such stretches. But to count as hyperbolic it has to be larger in size than ε₂ in both, and no such range is 0.05 eV wide. Within that stretch it comes nearest at 1.24 eV, where ε is −17 + 26i along a, 11 + 26i along b and −7.7 + 21i along c."]}, "run_times": {"this_property": ["r²SCAN single point with independent-particle optics (8 atoms, 432 k-points, 216-point k-mesh for the optics, 98 bands, k·p interpolation between the k-points): 64 s on 4 vCPUs (AMD EPYC)."]}}